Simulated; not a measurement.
{"material": "amorphous SiO₂/largely crystalline HfO₂ with an oxide layer of 75% Al and 25% Sn", "family": "dipole layers between amorphous silica and largely crystalline hafnia", "design": {"dopant": "Sn", "codopant": "Al", "share": 75}, "added_cations_1e14_per_cm2": {"Al": 5.44, "Sn": 1.81}, "method": "Learned potentials made this structure. NEP89 quenched the two films, and PET-MAD relaxed them, and then, with every mass set to 25 u, melted the middle of the stack at 5000 K, held it at 3200 K for 4.5 ps, cooled it to 1400 K in 9 ps and then to 100 K, and relaxed it. r²SCAN at 500 eV (PAW, Γ point, dipole correction) then relaxed it for up to 12 steps, towards 0.12 eV/Å. Atoms tagged 0 stayed where the potentials put them, and those tagged 2 moved as one body. The undoped stacks' and crystalline oxides' values were calculated beforehand in the DFT code, with the same PAW files. A threshold shift is the vacuum step of a blank, which is the same stack with a layer of HfO₂, less this stack's.", "check_against_measurements": "This method missed its check: for six elements, differences between mean shifts were 0.32 V off, where 0.25 was allowed and predicting no change gives 0.44. That supports a large change's direction, and not its size. The other quantities are unchecked. Measured with Al alone, in other stacks: +40 mV for each 10¹⁴/cm² (Suarez-Segovia et al., IEEE Electron Device Letters), and +0.12 V for 0.56 nm of its oxide (Zheng et al., IEEE Transactions on Electron Devices, 2022). No measured shift was compared for Sn.", "limits": "There is no silicon channel, gate metal or fixed charge, and the layer was put at the interface by hand. The potentials have no explicit long-range electrostatics. PET-MAD's energies favour large dipoles more than r²SCAN's do, so it probably exaggerates differences between layers. The slab's free faces can set its gap. The melt's height is fixed by an assumed volume for each oxide, which the added thickness mostly repeats.", "note": "This is one small glass. Its step scatters from glass to glass by 0.6 to 1.2 V, depending on the layer, so only the mean of many is a prediction. A state's shares are as the DFT code divides it among the atoms, and another division would give other shares.", "zero_of_the_shifts": "The blank only adds HfO₂ to HfO₂, which should shift nothing, yet its vacuum step lies 0.26 ± 0.05 V from that of the stack with no layer, for an unknown cause. So the zero of these shifts is unsure by about that much, and those from the blank were mostly more negative than the measured ones. This layer's mean shift is negative from the blank and positive from the stack with no layer, so the calculation doesn't show which way it moves a threshold.", "threshold_shift_of_all_cells_V": {"mean": -0.05, "standard_error": 0.076, "cells": 117, "mean_from_the_stack_with_no_layer": 0.253}, "r2SCAN": {"vacuum_step_hafnia_less_silica_eV": -1.625, "slab_gap_eV": 3.274, "highest_filled_state_shares": {"Si": 0.0, "O": 0.94, "Hf": 0.01, "Al": 0.04, "Sn": 0.0}, "lowest_empty_state_shares": {"Si": 0.04, "O": 0.56, "Hf": 0.03, "Al": 0.02, "Sn": 0.35}, "threshold_shift_V": -0.158, "largest_force_left_eV_per_angstrom": 0.057, "dopants": {"Al": {"effective_coordination_number": 4.0, "oxygen_bond_angstrom": 1.8, "share_of_its_oxygens_on_Si": 0.38, "share_of_its_oxygens_on_Hf": 0.52}, "Sn": {"effective_coordination_number": 4.61, "oxygen_bond_angstrom": 2.014, "share_of_its_oxygens_on_Si": 0.62, "share_of_its_oxygens_on_Hf": 0.12}}, "Si_O_Si_bridges": 42, "oxygens_on_one_Si": 12, "O_O_bonds": 0}, "structure_from_the_learned_potentials": {"cell_angstrom": [10.5, 10.5, 29.0], "elements": "Si Si Si O O Si O Si O O O O O Si O Si O Si O O O Si O O Si O O O O O Si Si Si O Si Si O Si O O O O Si O Si O O O O O Si Si O O O Si Si O O O Si O O Si O O O O O O O O O O Hf O Hf Hf Hf O O Hf O O O O O O Hf Hf O Hf Hf O O Hf Hf O O Hf Hf Hf O O O Hf O Hf O Hf Hf O O O O O Hf O O Hf O O O O O O O O O O Hf O O O O O Hf O O Hf O O O Hf Al O Sn O O Al O Al O O O O Al O Al O O Al O O Sn", "tags": "011111111000010101011101111100100011001111100111110000000001000010010111211122221121122112212122121221212111221211121122111121211211222121222221111111111111111111111", "positions_angstrom": [[6.223, 4.49, 6.694], [6.22, 4.306, 9.787], [8.402, 2.584, 10.82], [3.993, 3.004, 12.696], [9.206, 7.23, 12.85], [1.288, 5.292, 11.144], [1.129, 4.642, 9.651], [8.488, 6.659, 14.158], [0.385, 4.572, 12.283], [4.187, 0.811, 6.044], [7.568, 8.087, 6.145], [6.368, 3.982, 8.222], [7.666, 4.291, 5.946], [5.509, 6.814, 12.838], [9.73, 7.758, 7.626], [5.504, 0.267, 11.706], [4.166, 2.169, 8.238], [6.556, 3.569, 16.172], [9.373, 4.705, 7.881], [8.799, 2.299, 12.379], [2.271, 9.311, 13.71], [3.316, 8.785, 12.655], [4.89, 8.663, 6.499], [9.104, 7.495, 15.386], [9.055, 8.534, 11.915], [7.004, 5.701, 9.945], [8.252, 7.848, 10.676], [6.694, 10.091, 10.848], [3.679, 10.112, 8.337], [10.27, 10.38, 7.354], [7.429, 0.061, 9.466], [9.988, 9.17, 8.368], [6.169, 7.696, 6.954], [6.127, 0.39, 8.519], [6.868, 7.285, 10.092], [4.168, 4.36, 11.878], [9.416, 6.224, 5.597], [9.2, 7.764, 6.092], [9.49, 3.519, 10.15], [2.8, 5.208, 11.7], [4.09, 7.46, 13.264], [10.463, 9.122, 11.369], [1.174, 8.417, 10.54], [8.571, 9.499, 9.045], [10.389, 3.931, 8.893], [5.873, 7.48, 11.398], [8.355, 1.314, 9.84], [6.935, 3.228, 10.755], [0.914, 6.838, 10.785], [5.944, 2.96, 14.858], [9.216, 4.729, 6.25], [3.746, 9.859, 6.717], [6.428, 7.874, 8.578], [5.076, 3.48, 6.089], [2.205, 9.547, 6.176], [0.645, 10.102, 6.021], [0.906, 2.618, 6.351], [0.977, 9.071, 8.988], [0.717, 1.18, 5.549], [4.706, 4.298, 10.329], [3.995, 2.358, 6.618], [5.842, 6.102, 6.656], [2.51, 2.918, 6.225], [4.596, 0.791, 9.0], [4.575, 1.017, 10.592], [0.59, 2.769, 7.971], [10.373, 3.712, 5.674], [2.64, 8.704, 11.162], [10.183, 8.895, 5.326], [6.691, 6.99, 14.134], [6.122, 1.172, 12.956], [5.296, 5.235, 12.705], [9.731, 4.697, 21.852], [7.77, 10.43, 15.548], [8.115, 4.862, 18.191], [2.686, 3.677, 18.005], [0.982, 0.562, 22.145], [6.231, 8.47, 23.242], [2.727, 3.224, 23.244], [6.231, 9.944, 21.853], [0.29, 3.736, 15.664], [9.682, 2.16, 19.557], [6.23, 1.972, 21.66], [0.888, 0.844, 19.929], [6.65, 8.095, 17.046], [4.479, 1.927, 23.617], [0.98, 1.932, 23.617], [4.463, 0.802, 19.929], [6.223, 1.985, 19.46], [9.73, 3.226, 23.245], [2.732, 9.947, 21.859], [9.652, 7.536, 19.494], [6.227, 3.222, 23.244], [9.759, 6.097, 18.052], [0.98, 7.18, 23.618], [9.734, 8.475, 23.246], [4.294, 10.043, 17.997], [2.731, 1.974, 21.659], [3.884, 9.141, 16.147], [4.48, 0.56, 22.144], [4.478, 5.808, 22.138], [7.791, 9.677, 17.327], [6.234, 7.22, 21.655], [4.334, 6.109, 20.03], [7.976, 1.927, 23.616], [0.928, 10.134, 18.184], [0.82, 8.665, 19.741], [2.763, 2.247, 19.531], [7.981, 7.177, 23.611], [0.98, 5.813, 22.142], [6.298, 7.394, 19.577], [0.976, 4.374, 23.671], [7.814, 3.368, 19.488], [2.702, 0.819, 18.015], [6.249, 5.782, 18.438], [4.479, 4.368, 23.666], [1.013, 4.804, 18.398], [8.107, 6.096, 20.016], [9.736, 1.976, 21.661], [2.731, 8.472, 23.244], [4.459, 6.372, 16.399], [4.542, 3.342, 19.75], [9.893, 1.115, 17.706], [8.009, 0.931, 20.009], [7.979, 4.37, 23.667], [6.983, 5.191, 16.206], [9.733, 9.947, 21.858], [7.898, 8.618, 19.344], [9.889, 3.6, 18.029], [6.23, 4.694, 21.852], [2.64, 7.492, 19.628], [1.003, 3.376, 19.86], [4.482, 7.175, 23.611], [2.729, 7.224, 21.658], [9.741, 7.226, 21.658], [4.654, 8.563, 19.329], [7.979, 5.809, 22.14], [1.008, 6.098, 20.006], [2.727, 4.696, 21.856], [7.98, 0.558, 22.144], [4.482, 9.617, 23.669], [7.979, 9.619, 23.67], [0.983, 9.622, 23.674], [4.371, 4.861, 18.339], [3.028, 7.474, 16.586], [7.989, 3.025, 16.672], [10.022, 3.727, 13.823], [1.466, 7.188, 15.907], [9.466, 1.903, 14.721], [6.11, 6.752, 16.025], [5.637, 3.336, 17.516], [9.707, 2.52, 16.468], [2.54, 8.746, 18.049], [3.632, 1.089, 14.883], [9.805, 8.829, 17.591], [2.659, 6.194, 18.069], [2.69, 10.158, 15.178], [8.397, 9.703, 12.797], [4.709, 2.07, 13.984], [4.582, 9.77, 12.504], [6.215, 0.39, 17.989], [0.126, 8.247, 15.995], [1.082, 9.888, 16.061], [8.593, 5.061, 14.094], [8.05, 0.843, 13.793]]}, "structure_after_r2SCAN": {"cell_angstrom": [10.5, 10.5, 29.0], "elements": "Si Si Si O O Si O Si O O O O O Si O Si O Si O O O Si O O Si O O O O O Si Si Si O Si Si O Si O O O O Si O Si O O O O O Si Si O O O Si Si O O O Si O O Si O O O O O O O O O O Hf O Hf Hf Hf O O Hf O O O O O O Hf Hf O Hf Hf O O Hf Hf O O Hf Hf Hf O O O Hf O Hf O Hf Hf O O O O O Hf O O Hf O O O O O O O O O O Hf O O O O O Hf O O Hf O O O Hf Al O Sn O O Al O Al O O O O Al O Al O O Al O O Sn", "tags": "011111111000010101011101111100100011001111100111110000000001000010010111211122221121122112212122121221212111221211121122111121211211222121222221111111111111111111111", "positions_angstrom": [[6.223, 4.49, 6.694], [6.175, 4.36, 9.762], [8.321, 2.627, 10.789], [3.828, 3.034, 12.483], [9.163, 7.383, 12.902], [1.196, 5.357, 11.133], [1.093, 4.669, 9.658], [8.25, 6.799, 14.086], [0.306, 4.639, 12.279], [4.187, 0.811, 6.044], [7.568, 8.087, 6.145], [6.368, 3.982, 8.222], [7.666, 4.291, 5.946], [5.331, 6.86, 12.749], [9.73, 7.758, 7.626], [5.42, 0.255, 11.688], [4.166, 2.169, 8.238], [6.218, 3.736, 15.992], [9.373, 4.705, 7.881], [8.665, 2.463, 12.373], [2.07, 9.394, 13.544], [3.197, 8.827, 12.601], [4.89, 8.663, 6.499], [8.716, 7.665, 15.351], [9.006, 8.646, 11.916], [7.009, 5.72, 9.968], [8.136, 7.912, 10.75], [6.602, 10.051, 10.844], [3.679, 10.112, 8.337], [10.27, 10.38, 7.354], [7.401, 0.032, 9.491], [9.988, 9.17, 8.368], [6.169, 7.696, 6.954], [6.127, 0.39, 8.519], [6.805, 7.302, 10.094], [4.056, 4.432, 11.77], [9.416, 6.224, 5.597], [9.2, 7.764, 6.092], [9.451, 3.495, 10.111], [2.717, 5.324, 11.648], [3.924, 7.493, 13.226], [10.414, 9.186, 11.33], [1.117, 8.441, 10.525], [8.571, 9.499, 9.045], [10.389, 3.931, 8.893], [5.692, 7.484, 11.296], [8.303, 1.268, 9.955], [6.845, 3.241, 10.705], [0.775, 6.881, 10.773], [5.612, 3.102, 14.698], [9.216, 4.729, 6.25], [3.746, 9.859, 6.717], [6.428, 7.874, 8.578], [5.076, 3.48, 6.089], [2.205, 9.547, 6.176], [0.645, 10.102, 6.021], [0.906, 2.618, 6.351], [0.977, 9.071, 8.988], [0.717, 1.18, 5.549], [4.644, 4.422, 10.242], [3.995, 2.358, 6.618], [5.842, 6.102, 6.656], [2.51, 2.918, 6.225], [4.596, 0.791, 9.0], [4.503, 1.005, 10.581], [0.59, 2.769, 7.971], [10.373, 3.712, 5.674], [2.604, 8.691, 11.09], [10.183, 8.895, 5.326], [6.487, 7.126, 14.004], [5.984, 1.23, 12.899], [5.159, 5.273, 12.659], [9.304, 4.951, 21.621], [7.482, 10.619, 15.421], [7.699, 5.096, 18.017], [2.3, 3.908, 17.76], [0.555, 0.816, 21.914], [5.804, 8.724, 23.011], [2.3, 3.478, 23.013], [5.804, 10.198, 21.621], [-0.018, 4.001, 15.655], [9.261, 2.395, 19.365], [5.804, 2.226, 21.428], [0.492, 1.086, 19.731], [6.241, 8.331, 16.902], [4.052, 2.181, 23.386], [0.554, 2.186, 23.386], [4.043, 1.042, 19.702], [5.802, 2.232, 19.225], [9.304, 3.48, 23.013], [2.305, 10.201, 21.627], [9.27, 7.762, 19.277], [5.801, 3.476, 23.012], [9.337, 6.327, 17.833], [0.554, 7.434, 23.386], [9.307, 8.729, 23.015], [3.892, 10.27, 17.79], [2.304, 2.228, 21.428], [3.51, 9.308, 15.968], [4.054, 0.814, 21.912], [4.052, 6.062, 21.906], [7.402, 9.903, 17.206], [5.807, 7.474, 21.424], [3.923, 6.34, 19.797], [7.55, 2.181, 23.384], [0.546, 10.369, 18.0], [0.421, 8.907, 19.555], [2.354, 2.492, 19.297], [7.555, 7.431, 23.38], [0.553, 6.067, 21.91], [5.89, 7.646, 19.344], [0.55, 4.628, 23.439], [7.379, 3.604, 19.313], [2.303, 1.057, 17.79], [5.833, 6.05, 18.182], [4.052, 4.622, 23.434], [0.605, 5.022, 18.109], [7.677, 6.337, 19.788], [9.31, 2.23, 21.429], [2.305, 8.726, 23.013], [4.099, 6.552, 16.187], [4.128, 3.584, 19.527], [9.534, 1.348, 17.548], [7.594, 1.154, 19.763], [7.552, 4.624, 23.435], [6.647, 5.356, 16.023], [9.306, 10.201, 21.626], [7.508, 8.853, 19.168], [9.434, 3.846, 17.894], [5.803, 4.948, 21.621], [2.225, 7.719, 19.4], [0.615, 3.623, 19.603], [4.055, 7.429, 23.38], [2.303, 7.478, 21.426], [9.315, 7.48, 21.427], [4.241, 8.799, 19.127], [7.553, 6.063, 21.908], [0.59, 6.334, 19.751], [2.301, 4.95, 21.624], [7.554, 0.812, 21.913], [4.056, 9.871, 23.438], [7.553, 9.873, 23.438], [0.556, 9.876, 23.443], [3.966, 5.096, 18.11], [2.661, 7.654, 16.353], [7.625, 3.154, 16.49], [9.813, 3.89, 13.77], [1.077, 7.404, 15.715], [9.303, 2.067, 14.672], [5.776, 6.928, 15.915], [5.285, 3.556, 17.337], [9.361, 2.743, 16.362], [2.134, 8.987, 17.852], [3.302, 1.231, 14.697], [9.43, 9.071, 17.423], [2.27, 6.432, 17.831], [2.332, 10.32, 14.987], [8.395, 9.873, 12.755], [4.461, 2.137, 13.822], [4.494, 9.786, 12.516], [5.798, 0.618, 17.772], [-0.25, 8.474, 15.83], [0.705, 10.098, 15.843], [8.352, 5.199, 13.971], [7.91, 0.996, 13.711]]}, "run_times": ["melt and quench of 2 cells with the learned potential PET-MAD, 64 runs (165 atoms): 2,051 to 6,573 s each on 4 vCPUs (AMD EPYC, Intel Xeon).", "r²SCAN relaxation, 127 runs (165 atoms): 98 to 1,062 s each on 16 vCPUs (AMD EPYC, Intel Xeon).", "HSE06 single point, 3 runs (165 atoms): 389 to 684 s each on 16 vCPUs (AMD EPYC)."]}